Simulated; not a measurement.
{"formula": "Zr3ZnAl2", "space_group": "P4/mmm", "property": "relaxed structure and formation energy", "method": {"name": "r²SCAN", "program": "dft", "known_error": "On alloys and other crystals with few anions or none in our tests, it missed measured formation enthalpies by 0.05 eV per atom and volumes by 1.5% on average. Its competing phases and elements may have used any of our builds. Put on one zero, their energies agreed within 0.13 meV per atom in nine of ten, but about one magnetic run in fifty ended in another state."}, "notes": ["A learned potential took the relaxation's first steps, and DFT finished it. No distortion of lower symmetry was looked for, except any that an order of spins or orbitals brings, so the crystal may be unstable against one.", "The hull is built from a list of measured and predicted phases of these elements, in the same method. Most of those were relaxed by a learned potential and then loosely by DFT, which in a few left the potential's cell as it was.", "In our tests the cohesive energies of 22 transition metals missed by 0.4 eV per atom on average, and a compound carries its elements' errors in proportion.", "The states at the Fermi level are averaged over about 0.1 eV.", "A label such as Zr1 counts that element's sites, in the structure's order.", "The formation energy is relative to ω-Zr (lower in r²SCAN than its usual form), hcp Zn and fcc Al.", "Our list of phases has no other structure of this formula, so none was compared."], "values": {"formation_energy_eV_per_atom": -0.411, "energy_above_hull_meV_per_atom": 74, "cohesive_energy_eV_per_atom": 4.7, "band_gap_eV": 0.0, "states_at_fermi_level_per_eV_per_atom": 0.93, "unenhanced_sommerfeld_coefficient_mJ_per_K2_per_mol_of_atoms": 2.19, "density_g_per_cm3": 5.75, "volume_Å3_per_atom": 18.91, "magnetic_order": "none", "dimensions_of_bonding": 3, "is_polar": false, "nearest_neighbours_Å": {"Zr–Zn": 2.92, "Zr–Al": 2.98}, "neighbours": {"Zr1": "8 Al at 2.99 Å and 4 Zr at 3.05 Å [cuboctahedron]", "Zr2": "4 Zn at 2.92 Å, 4 Al at 2.98 Å and 4 Zr at 3.05 Å [cuboctahedron]", "Zn": "8 Zr at 2.92 Å and 4 Zn at 3.05 Å [cuboctahedron]", "Al": "8 Zr (4 at 2.98 and 4 at 2.99 Å) and 4 Al at 3.05 Å [cuboctahedron]"}, "lowest_mixture_of_other_formulas": [{"formula": "Zr4Al3", "space_group": "P6/mmm", "share_of_atoms": 0.7, "formation_energy_eV_per_atom": -0.512, "structure_is_from": "the Materials Project"}, {"formula": "ZrZn2", "space_group": "Fd-3m", "share_of_atoms": 0.2, "formation_energy_eV_per_atom": -0.374, "structure_is_from": "the Materials Project"}, {"formula": "ZrZnAl", "space_group": "Imma", "share_of_atoms": 0.1, "formation_energy_eV_per_atom": -0.517, "structure_is_by_analogy": true}], "energy_above_that_mixture_meV_per_atom": 74}, "structure": {"cell": {"a": 3.048, "c": 12.214}, "sites": [["Zr", "1a", 0, 0, 0], ["Zr", "2g", 0, 0, 0.3384], ["Zn", "1d", 0.5, 0.5, 0.5], ["Al", "2h", 0.5, 0.5, 0.1701]], "relaxed_in": "r²SCAN", "before_relaxation": {"source": "a calculated one from the Alexandria database", "space_group": "P4/mmm", "cell": {"a": 3.048, "c": 12.34}, "sites": [["Zr", "1a", 0, 0, 0], ["Zr", "2g", 0, 0, 0.3351], ["Zn", "1d", 0.5, 0.5, 0.5], ["Al", "2h", 0.5, 0.5, 0.1689]]}}, "notes_on_the_results": {"notes": ["No lower state came from starting with parallel or opposed spins."]}, "run_times": {"relaxation_and_ground_state": ["The learned potential PET-MAD, first guess at the structure, which DFT may not use (6 atoms): 11 s on 4 vCPUs (AMD EPYC).", "r²SCAN single point, 16 runs: from 5 s (6 atoms, 256 k-points, light settings) to 18 s (12 atoms, 128 k-points, spin-polarised, light settings) on 4 vCPUs (AMD EPYC), summing to 2.9 min.", "r²SCAN relaxation (6 atoms, 324 k-points, 6 steps): 12 s on 4 vCPUs (AMD EPYC).", "r²SCAN relaxation (6 atoms, 768 k-points, 4 steps): 6 s on 16 vCPUs (AMD EPYC).", "r²SCAN single point with band energies (6 atoms, 392 k-points, bands at 196 k-points): 14 s on 4 vCPUs (AMD EPYC).", "Together these used 16 vCPU-minutes."]}}